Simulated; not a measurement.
{"formula": "Ca3Y2Pt4", "space_group": "P2_1/c", "property": "plasma frequency and Fermi velocity", "method": {"name": "r²SCAN", "program": "The DFT code and BoltzTraP2 26.3.1", "known_error": "In our tests on 28 metals, its plasma frequencies missed the measured ones by 13% in the median and were mostly too high, most of all in the magnets Fe and FeSn, at 1.7 and 2.6 times the measured."}, "notes": ["BoltzTraP2 interpolated the bands from 2870 irreducible k-points. The sums over the Fermi surface are at 300 K, without spin–orbit coupling. The plasma frequency is Drude's, unscreened. All electrons are taken to have one mean free path λ, which isn't calculated. Correlations that make electrons heavier are left out."], "values": {"plasma_frequency_eV": 2.14, "rms_fermi_velocity_1e5_m_per_s": 3.07, "resistivity_times_mean_free_path_1e-16_ohm_m2": 35.8, "lowest_plasma_frequency_eV": 2.0, "highest_plasma_frequency_eV": 2.39, "resistivity_times_mean_free_path_along_best_axis_1e-16_ohm_m2": 30.8, "resistivity_times_mean_free_path_along_worst_axis_1e-16_ohm_m2": 39.1}, "structure": {"cell": {"a": 7.78, "b": 7.79, "c": 7.214, "beta": 108.42}, "sites": [["Ca", "2a", 0, 0, 0], ["Ca", "4e", 0.2488, 0.1791, 0.7546], ["Y", "4e", 0.3169, 0.6858, 0.9358], ["Pt", "4e", 0.0406, 0.6357, 0.1277], ["Pt", "4e", 0.4304, 0.0262, 0.1589]], "relaxed_in": "r²SCAN", "starting_structure": "a calculated one from the Alexandria database"}, "ground_state": {"method": "r²SCAN", "program": "dft", "energy_above_hull_meV_per_atom": 48, "magnetic_order": "none"}, "notes_on_the_results": {"notes": ["The plasma frequency is 2.39 eV at 4° from the normal to the bc plane, 2.01 along b and 2.00 at 4° from c, with a root mean square of 2.14. On their own k-mesh, these sums have 0.43 states per eV and atom at the Fermi level.", "The resistivity times λ is 30.8 × 10⁻¹⁶ Ω m² at 5° from the normal to the bc plane, 38.7 along b and 39.1 at 5° from c, with a harmonic mean of 35.8."]}, "run_times": {"this_property": ["r²SCAN single point with band energies, 13 runs (18 atoms, 120 k-points): from 29 s (bands at 62 k-points) to 2.5 min (bands at 320 k-points) on 16 vCPUs (Intel Xeon), summing to 17 min.", "BoltzTraP2, band interpolation and Boltzmann transport, 5 runs (18 atoms): from 2 s (7 bands, 62 irreducible k-points) to 48 s (8 bands, 2,870 irreducible k-points) on 4 vCPUs, summing to 60 s.", "Together these used 4.6 vCPU-hours."]}}